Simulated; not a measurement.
{"formula": "Sr2RuNbO6", "space_group": "P4/mmm", "property": "band gap", "method": {"name": "HSE06, without phonons or spin–orbit coupling", "program": "dft", "known_error": "In our tests HSE06 left no gap in two magnets that are measured to have one of about 1 eV or more."}, "notes": ["The calculation keeps the crystal's symmetry, so it could miss a gap that needs orbitals or charges to order, or atoms to pair.", "Spin–orbit coupling, which is left out, can open a gap in a partly filled 4d or 5d shell.", "An atomic sphere holds only a third to three quarters of a 4d or 5d ion's spin.", "The remaining notes are on the crystal's structure and ground state.", "Without a U, r²SCAN can turn an insulating oxide or halide with moments into a metal.", "r²SCAN can give a metal moments that are too large, or that the real one lacks, and can choose the wrong order."], "caution": "Some of these results are doubtful; see the notes after them.", "structure": {"cell": {"a": 4.001, "c": 7.935}, "sites": [["Sr", "2g", 0, 0, 0.227], ["Ru", "1c", 0.5, 0.5, 0], ["Nb", "1d", 0.5, 0.5, 0.5], ["O", "2e", 0, 0.5, 0.5], ["O", "2f", 0, 0.5, 0], ["O", "2h", 0.5, 0.5, 0.2549]], "relaxed_in": "r²SCAN", "starting_structure": "a calculated one from the Alexandria database"}, "values": {"band_gap_eV": 0.0, "sizes_of_the_largest_moments_within_atomic_spheres_μB": {"Ru": 0.67, "O": 0.12}}, "ground_state": {"method": "r²SCAN", "program": "dft", "energy_above_hull_meV_per_atom": 44, "band_gap_eV": 0.0, "magnetic_order": "ferromagnetic", "kind_of_order_is_decided_in_this_method": false}, "notes_on_the_results": {"notes": ["It isn't counted as a half-metal in HSE06: the majority spin has a gap of 0.39 eV, but the Fermi level lies at or beyond its upper edge.", "HSE06's state is the lower of two that were found with the d or f orbitals filled differently, by 3 meV per atom.", "The remaining notes are on the crystal's structure and ground state.", "The magnetic order is undecided, since the lowest states are too close to rank with confidence.", "The ground state leaves out spin–orbit coupling, which is strong on Ru, and can change or remove the moments, and with them the order and any gap."]}, "run_times": {"this_property": ["HSE06 single point with band energies, 2 runs (10 atoms, 128 k-points, bands at 2 k-points, spin-polarised): 88 s to 4.2 min each on 16 vCPUs (Intel Xeon).", "PBEsol+U single point, 4 runs (10 atoms, 18 k-points, spin-polarised): 6 to 14 s each on 4 vCPUs (Intel Xeon), summing to 41 s.", "PBEsol+U search for the lowest filling of the orbitals (10 atoms, 18 k-points, spin-polarised, light settings): 77 s on 4 vCPUs (Intel Xeon).", "Together these used 99 vCPU-minutes."]}}